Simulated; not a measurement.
{"formula": "CsNaPtBi2", "space_group": "Cmcm", "property": "orbital make-up of the electronic states", "method": {"name": "r²SCAN+rVV10, with Löwdin's projections of the states", "program": "our DFT code", "known_error": "In our tests on 61 crystals, our DFT code and VASP agreed within 0.05 eV on a centre and 1 point on a share nine times in ten, but another choice of orbitals often changes a share by 10 to 60% of itself, and typically moves a centre by 0.1 eV, or by 0.3 for an early metal's d and 0.7 for a metal's p."}, "notes": ["Our DFT code projects the states on free atoms' orbitals, made orthogonal by Löwdin's method, and our own script averages over energy, so counts and shares are approximate.", "A shell's centre is the mean energy of the middle 80% of its filled states, over all its element's atoms, and its marks are the means around their 10% and 90% points. Its count includes its share of the bonds, so a formally empty shell has one too.", "Energies are from the valence-band top, and states are counted down to −12 eV, or −17 for Cs 5p, Bi 6s and Bi 6p. A shell may have gaps between its marks, so its centre is a mean and needn't be a level. Weight in a distant band can pull a mark far out, and the centre too.", "The shares of the highest filled and the lowest empty state are means over any states that are degenerate with them. Those within 0.3 eV can differ, since a flatter band nearby can outweigh that state.", "The rest of the states lies in shells that aren't named, such as most elements' outer s, or in no orbital, as between the atoms. Most metals' empty p shells aren't projected on, so their neighbours' counts and shares take in part of that weight.", "The empty d shell of Cs isn't projected on, so the other atoms' shares take in part of that weight.", "These states are calculated without spin–orbit coupling, which would split Bi 6p, Cs 5p and Pt 5d.", "The remaining notes are on the crystal's structure and ground state.", "Without spin–orbit coupling, the gap in r²SCAN+rVV10 of a compound of Pb, Bi or Po can be far wider than the real one, as it is in PbTe and Bi₂Te₃."], "structure": {"cell": {"a": 7.333, "b": 13.747, "c": 6.517}, "sites": [["Cs", "4c", 0, 0.3914, 0.25], ["Na", "4c", 0, 0.8225, 0.25], ["Pt", "4a", 0, 0, 0], ["Bi", "8g", 0.2029, 0.1197, 0.25]], "relaxed_in": "r²SCAN+rVV10", "starting_structure": "a calculated one, made by putting other elements into a structure from the Materials Project or the Crystallography Open Database and relaxing it with the learned potential PET-OMat"}, "values": {"filled_shells": {"Cs 5p": {"electrons_per_atom": 6.0, "centre_eV": -9.44, "lower_mark_eV": -9.9, "upper_mark_eV": -9.2}, "Pt 5d": {"electrons_per_atom": 9.2, "centre_eV": -2.47, "lower_mark_eV": -3.7, "upper_mark_eV": -0.9}, "Bi 6s": {"electrons_per_atom": 1.8, "centre_eV": -10.76, "lower_mark_eV": -12.1, "upper_mark_eV": -7.3}, "Bi 6p": {"electrons_per_atom": 3.7, "centre_eV": -2.19, "lower_mark_eV": -5.0, "upper_mark_eV": -0.5}}, "shares_within_0.3_eV_of_the_valence_band_top_percent": {"Pt 5d": 50, "Bi 6p": 42, "the rest": 8}, "shares_within_0.3_eV_of_the_conduction_band_bottom_percent": {"Bi 6p": 75, "Bi 6s": 5, "Pt 5d": 4, "the rest": 16}, "shares_of_the_highest_filled_state_percent": {"Pt 5d": 76, "Bi 6p": 14, "the rest": 10}, "shares_of_the_lowest_empty_state_percent": {"Bi 6p": 68, "Bi 6s": 10, "Pt 5d": 1, "the rest": 20}}, "ground_state": {"method": "r²SCAN+rVV10", "program": "our DFT code", "energy_above_hull_meV_per_atom": 30, "magnetic_order": "none"}, "notes_on_the_results": {"notes": ["The highest energy at which Cs 5p holds most of the states is −8.91 eV, and the next band begins 3.85 eV above that."]}, "run_times": {"this_property": ["Our DFT code, r²SCAN+rVV10 single point with density of states (10 atoms, 5×5×5 k-mesh, 9×9×9 k-mesh for the density of states): 32 s on 16 vCPUs (Intel Xeon)."]}}